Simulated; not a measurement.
{"formula": "LiPH2Se2", "space_group": "C2/m", "property": "effective masses", "method": {"name": "r²SCAN+rVV10 without spin–orbit coupling or phonons, as the bare bands' conductivity masses, averaged over each edge's carriers at 300 K", "program": "The DFT code and BoltzTraP2 26.3.1", "known_error": "In our tests against HSE06 with spin–orbit coupling, r²SCAN's mean masses were 8% off for the electrons of 12 semiconductors and 13% off for the holes of nine, which were mostly too light."}, "notes": ["The layers lie in the ab plane.", "A carrier's mass is the harmonic mean over directions.", "The distance to the next band is the least at one k-point, among the states within 0.1 eV of the edge.", "Coordinates of k are in the reciprocal axes of the conventional cell.", "The remaining notes are on the crystal's structure and ground state.", "The gap in r²SCAN+rVV10 is typically 20 to 30% too narrow, by our tests."], "values": {"electron_mass_mₑ": 0.49, "electron_masses_by_direction_mₑ": {"at 18° from a": 0.26, "along b": 0.62, "at 18° from the normal to the ab plane": 1.3}, "electron_mass_within_layers_mₑ": 0.39, "electron_density_of_states_mass_mₑ": 0.63, "effective_density_of_conduction_states_at_300_K_per_cm3": 1.3e+19, "conduction_bottom_at": "zone-boundary point k = (1, 0, −0.5)", "distance_to_the_next_conduction_band_eV": 1.12, "hole_mass_mₑ": 0.99, "hole_masses_by_direction_mₑ": {"along b": 0.43, "at 7° from c": 1.7, "at 7° from the normal to the bc plane": 8.7}, "hole_mass_within_layers_mₑ": 0.78, "hole_density_of_states_mass_mₑ": 1.8, "effective_density_of_valence_states_at_300_K_per_cm3": 6e+19, "valence_top_at": "zone-boundary point k = (1, 0, −0.5)", "distance_to_the_next_valence_band_eV": 0.37}, "structure": {"cell": {"a": 10.231, "b": 6.909, "c": 6.557, "beta": 110.07}, "sites": [["Li", "4g", 0, 0.2434, 0], ["P", "4i", 0.2998, 0, 0.2688], ["H", "8j", 0.1229, 0.3399, 0.6177], ["Se", "4i", 0.1016, 0, 0.3223], ["Se", "4i", 0.2993, 0, 0.9378]], "relaxed_in": "r²SCAN+rVV10", "starting_structure": "a calculated one, made by putting other elements into a structure from the Materials Project or the Crystallography Open Database and relaxing it with the learned potential PET-OMat"}, "ground_state": {"method": "r²SCAN+rVV10", "program": "dft", "energy_above_hull_meV_per_atom": 8, "magnetic_order": "none"}, "run_times": {"this_property": ["r²SCAN+rVV10 single point with band energies, 5 runs (12 atoms, 48 k-points): from 6 s (bands at 72 k-points) to 12 s (bands at 269 k-points) on 16 vCPUs (AMD EPYC), summing to 47 s.", "BoltzTraP2, band interpolation and Boltzmann transport (12 atoms, 3 bands, 568 irreducible k-points): 6 s on 4 vCPUs (Intel Xeon).", "Together these used 13 vCPU-minutes."]}}